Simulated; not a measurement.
{"formula": "MgCoRuGe", "space_group": "F-43m", "property": "Bader charges", "method": {"name": "r²SCAN, with Bader's analysis of the density", "program": "our DFT code", "known_error": "In our tests on over 100 crystals, our DFT code's and VASP's mean charges of an element differed by 0.01 e in the median, and by about 0.3 e at most, in perchlorates, where our DFT code's match a calculation with all the electrons."}, "notes": ["A Bader charge is not an oxidation state: in a salt it's usually smaller, and in an alloy it also counts how the atoms share the space.", "Our own script averages the atoms' charges, and gives any maximum of the density on a bond between two like atoms of a non-metal or metalloid to those atoms.", "Electrons between the atoms, as in an electride, count as an atom's unless the density has a maximum there.", "The remaining notes are on the crystal's structure and ground state.", "r²SCAN puts the magnetic metals Cr, Fe and Co too low in energy beside many of their compounds, so one that has been made can seem unstable, most of all where that element is among its competing phases."], "caution": "The crystal's structure or ground state is in some doubt; see the notes after the results.", "structure": {"cell": {"a": 5.942}, "sites": [["Mg", "4a", 0, 0, 0], ["Co", "4c", 0.25, 0.25, 0.25], ["Ru", "4d", 0.75, 0.75, 0.75], ["Ge", "4b", 0.5, 0.5, 0.5]], "relaxed_in": "r²SCAN", "starting_structure": "a calculated one from the Open Quantum Materials Database"}, "values": {"mean_charges_e": {"Mg": 1.6, "Co": -0.36, "Ru": -1.12, "Ge": -0.12}, "mean_basin_volumes_Å3": {"Mg": 4.7, "Co": 13.7, "Ru": 19.3, "Ge": 14.7}}, "ground_state": {"method": "r²SCAN", "program": "our DFT code", "energy_above_hull_meV_per_atom": 166, "magnetic_order": "antiferromagnetic"}, "notes_on_the_results": {"notes": ["The remaining notes are on the crystal's structure and ground state.", "Only some starts reach its moments, and DFT often gives such a metal moments that the real one lacks, so this one's may not be real."]}, "run_times": {"this_property": ["Our DFT code, r²SCAN single point with Bader charges, 2 runs (8 atoms, 864 k-points, spin-polarised): 69 to 83 s each on 4 vCPUs."]}}